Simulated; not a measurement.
{"formula": "V2MoSe6", "space_group": "C2/m", "property": "electric field gradients and quadrupole couplings", "method": {"name": "r²SCAN+rVV10", "program": "dft", "known_error": "In our tests on 74 crystals, none a known magnet or with a U, 83 quadrupole couplings lay typically 10% from the measured ones, but small ones can be far off, and in four salts with nearly degenerate d orbitals Fe's Mössbauer splittings were mostly 1.6 to 3 times too large."}, "notes": ["The gradients are for atoms at rest. Vzz is the tensor's principal value of largest size. A coupling is the size of eQVzz/h, for the isotope's tabulated quadrupole moment Q (Stone, IAEA, INDC(NDS)-0833, 2021). A site's number counts its element's sites in the structure's order.", "The gradients are those of the magnetic state, whose order, uneven filling of the orbitals or slight distortion can give a site a gradient or an asymmetry that the structure's symmetry forbids. Where it makes a site's atoms differ, the largest is given. An NQR line leaves out the hyperfine field of that order, which would split it.", "The remaining notes are on the crystal's structure and ground state.", "r²SCAN+rVV10 can give a metal moments that are too large, or that the real one lacks, and can choose the wrong order."], "caution": "Some of these results are doubtful; see the notes after them.", "structure": {"cell": {"a": 16.064, "b": 3.321, "c": 7.506, "beta": 112.16}, "sites": [["V", "4i", 0.3472, 0, 0.6965], ["Mo", "2a", 0, 0, 0], ["Se", "4i", 0.1695, 0, 0.0803], ["Se", "4i", 0.1728, 0, 0.5663], ["Se", "4i", 0.4964, 0, 0.2551]], "relaxed_in": "r²SCAN+rVV10", "starting_structure": "a calculated one from the Alexandria database"}, "values": {"sites": {"V": {"Vzz_1e21_V_per_m2": -5.05, "asymmetry": 0.27, "Vzz_axis": "at 38° to its shortest bond (to Se)", "isotope": "51V", "quadrupole_coupling_size_MHz": 6.34, "highest_NQR_line_MHz": 1.35}, "Mo": {"Vzz_1e21_V_per_m2": -9.56, "asymmetry": 0.46, "isotope": "95Mo", "quadrupole_coupling_size_MHz": 5.09, "highest_NQR_line_MHz": 1.47}, "Se1": {"Vzz_1e21_V_per_m2": -11.6, "asymmetry": 0.48}, "Se2": {"Vzz_1e21_V_per_m2": -12.2, "asymmetry": 0.59}, "Se3": {"Vzz_1e21_V_per_m2": -13.1, "asymmetry": 0.21}}}, "ground_state": {"method": "r²SCAN+rVV10", "program": "dft", "energy_above_hull_meV_per_atom": 85, "magnetic_order": "antiferromagnetic"}, "notes_on_the_results": {"notes": ["By Löwdin's projections, V's d orbitals hold 3.82 electrons, and dxy + dx²−y² − (dxz + dyz)/2 − dz² is −0.22, with z along the axis of Vzz. These counts move charge from anions to cations, so they compare only between sites with like neighbours, and to about 0.03 electron. A positive imbalance makes Vzz more positive, but uneven p orbitals, which aren't counted, often outweigh it.", "At Mo, Se1, Se2 and Se3, a coarser mesh of k-points may change the gradient by up to a quarter, or by 0.04 × 10²¹ V/m² where it is small.", "The remaining notes are on the crystal's structure and ground state.", "The ground state's bands, in r²SCAN+rVV10, touch or overlap only slightly, and that functional can close a real gap."]}, "run_times": {"this_property": ["r²SCAN+rVV10 single point with electric field gradients, 2 runs (9 atoms, spin-polarised): 3.0 min (1,120 k-points) and 6.0 min (2,450 k-points) on 16 vCPUs (AMD EPYC).", "r²SCAN+rVV10 single point (9 atoms, 560 k-points, spin-polarised): 1.9 min on 16 vCPUs (AMD EPYC).", "Together these used 2.9 vCPU-hours."]}}